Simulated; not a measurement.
{"material": "amorphous In₆₂Sn₃₈ oxide", "family": "amorphous oxide semiconductors", "design": {"base": "Sn", "second": "In", "second_percent": 62, "third": null, "third_percent": 0, "fourth": null, "fourth_percent": 0}, "nominal_atomic_percent": {"In": 23.05, "O": 62.83, "Sn": 14.13}, "method": "One cell of this glass, which learned potentials quenched from the melt and DFT then relaxed. One cell's values scatter about the glass's. Springs kept the hot anions from pairing. So fast a quench leaves more disorder than a real glass has, and the composition may really crystallise or unmix. VASP then calculated the cells in r²SCAN+rVV10 at one k-point, without spin. A cell counts as relaxed if no force is over 0.15 eV/Å. A learned potential proposes how the ions follow a strain or a field, and directions in which it slides are pinned. That can leave one cell's modulus a fifth too high. The moduli are Voigt's averages, an upper bound. Neighbours are counted within 1.32 times the cation's usual distance to its three nearest anions, and their means are over the cations. The mean bond length averages each kind of bond's median. The formation energy is from the elements' crystals and molecules, whose runs had their own cutoff and k-meshes, with no correction. The electrons' responses are plain r²SCAN's. ε∞ is from our DFT code, by perturbation theory on a 3×3×3 mesh, with the cells as VASP had relaxed them. The ions' part of κ is VASP's, with Born charges from a finite field at one k-point. The spectrum is VASP's, of independent electrons on a 3×3×3 mesh, with the empty bands raised by HSE06's shift. Tauc's line is fitted where α is 30,000 to 200,000 per cm, and no gap is given where it ends well below the cells' lowest transitions. The index is at 633 nm, from our DFT code's ε∞, with that spectrum's dispersion.", "check_against_measurements": {"summary": "Against measurements on dense films and bulk glasses of oxides and oxynitrides, this method's mean error, and its root-mean-square error in a change, were: density 1% low and 5% (45 cases); Young's modulus 18% low and 21% (29 cases); index 1% high and 3% (34 cases); dielectric constant κ 3% low and 37% (76 cases); Tauc gap 13% low and 23% (31 cases, and 1 with no value). Over amorphous materials of all sorts, they were 1% high and 2% for 50 bond lengths, and 1% high and 13% for 53 coordination numbers. No formation energy or thermal conductivity was compared. Those cases had ε∞ from VASP's finite field at one k-point, so the index and κ with our DFT code's ε∞ haven't been compared with measurements.", "properties": {"density": {"bar": "met", "least_change_taken_as_resolved": "12%"}, "Young's modulus": {"bar": "missed, with an error in a change of 21% (23% among films), against a bar of 11% and 64% for predicting no change", "least_change_taken_as_resolved": "26%"}, "refractive index": {"bar": "missed, with an error in a change of 4.1% among films, against a bar of 3.5% and 19% for predicting no change", "least_change_taken_as_resolved": "7%"}, "dielectric constant κ": {"bar": "missed, with an error in a change of 37% (45% among films), against a bar of 15% and 90% for predicting no change", "least_change_taken_as_resolved": "57%"}, "mean bond length": {"bar": "missed, with an error in a change of 2.7% among films, against a bar of 2% and 22% for predicting no change", "least_change_taken_as_resolved": "4%"}, "mean coordination number": {"bar": "missed, with an error in a change of 13% (15% among films), against a bar of 10% and 69% for predicting no change", "least_change_taken_as_resolved": "17%"}}}, "atoms_in_the_cell": {"In": 22, "O": 61, "Sn": 14}, "density_g_per_cm3": 6.736, "youngs_modulus_gpa": 118.85, "mean_coordination": 5.722, "mean_bond_length_angstrom": 2.128, "formation_energy_ev_per_atom": -1.786, "static_dielectric_constant": 14.892, "refractive_index": 2.161, "bulk_modulus_gpa": 117.432, "shear_modulus_gpa": 44.636, "electronic_dielectric_constant": 4.381, "hse06_gap_between_levels_at_gamma_ev": 1.972, "failures": [], "structure_from_the_learned_potential": {"cubic_cell_side_angstrom": 10.85, "positions_angstrom": {"In": [[10.521, 9.639, 6.654], [8.91, 2.548, 8.965], [1.351, 3.691, 7.862], [4.549, 2.779, 10.293], [3.099, 9.594, 1.274], [3.2, 0.477, 7.425], [9.696, 0.05, 1.318], [7.27, 7.602, 6.725], [7.148, 5.296, 9.767], [4.705, 0.456, 4.164], [9.799, 7.837, 3.864], [8.081, 7.311, 1.13], [4.186, 7.654, 4.228], [5.28, 8.709, 9.204], [9.162, 4.485, 6.243], [6.931, 5.33, 3.799], [8.507, 9.367, 9.496], [1.203, 6.771, 6.017], [7.752, 0.155, 6.876], [4.451, 6.347, 1.189], [1.658, 10.12, 4.1], [5.707, 2.693, 7.161]], "O": [[8.631, 1.619, 2.405], [1.807, 9.006, 10.542], [5.978, 8.312, 5.128], [3.501, 2.917, 3.454], [9.942, 1.301, 10.224], [4.534, 10.179, 10.703], [1.327, 8.975, 2.346], [3.542, 9.404, 8.148], [4.492, 1.665, 8.595], [10.262, 6.687, 2.082], [10.316, 2.803, 7.215], [8.481, 4.643, 2.404], [10.439, 5.933, 4.656], [3.251, 0.38, 2.603], [7.25, 1.652, 8.169], [9.429, 0.813, 5.427], [9.047, 9.649, 2.937], [6.007, 10.28, 2.702], [2.608, 2.396, 0.369], [6.804, 9.438, 7.953], [5.598, 4.154, 8.937], [2.144, 6.351, 1.252], [1.306, 0.195, 6.162], [3.526, 9.575, 4.77], [0.691, 8.138, 7.695], [0.883, 1.23, 3.758], [1.701, 1.596, 8.431], [4.564, 4.433, 6.435], [4.294, 8.116, 2.176], [7.497, 3.08, 5.92], [2.603, 6.201, 4.614], [0.524, 8.573, 5.023], [0.963, 3.833, 1.992], [6.045, 6.74, 8.261], [6.877, 0.352, 4.916], [3.937, 4.458, 0.624], [7.753, 5.881, 5.612], [0.161, 5.43, 7.267], [9.794, 8.82, 0.347], [8.691, 4.695, 8.326], [4.894, 5.628, 3.652], [7.978, 0.116, 0.058], [9.897, 3.312, 4.463], [3.949, 7.077, 9.834], [2.87, 4.466, 9.043], [8.619, 8.886, 5.543], [4.418, 1.399, 5.948], [2.937, 6.742, 7.344], [5.808, 1.831, 0.886], [6.624, 3.131, 3.388], [0.862, 6.556, 9.911], [8.907, 6.225, 10.464], [1.809, 3.429, 5.789], [7.865, 3.455, 10.578], [0.511, 3.709, 9.956], [7.683, 7.397, 3.163], [6.459, 5.878, 0.859], [8.907, 7.716, 8.119], [6.822, 8.652, 10.79], [9.431, 10.578, 8.063], [0.873, 0.71, 1.182]], "Sn": [[2.074, 2.045, 2.346], [0.659, 7.748, 0.859], [8.125, 1.998, 4.355], [2.292, 7.978, 8.873], [3.476, 4.385, 4.744], [6.208, 10.647, 0.757], [1.971, 4.692, 0.13], [7.412, 2.987, 1.534], [7.301, 9.34, 3.97], [0.979, 1.665, 10.241], [4.343, 5.59, 8.182], [0.317, 1.929, 5.559], [10.025, 6.256, 8.83], [10.375, 4.777, 3.006]]}}, "structure_relaxed_by_dft": {"cubic_cell_side_angstrom": 10.838, "positions_angstrom": {"In": [[10.529, 9.659, 6.646], [8.89, 2.521, 8.954], [1.345, 3.68, 7.843], [4.568, 2.762, 10.296], [3.074, 9.618, 1.26], [3.206, 0.489, 7.403], [9.702, 0.04, 1.325], [7.265, 7.587, 6.724], [7.135, 5.284, 9.76], [4.716, 0.466, 4.154], [9.814, 7.846, 3.856], [8.085, 7.296, 1.128], [4.166, 7.656, 4.222], [5.274, 8.7, 9.197], [9.145, 4.478, 6.239], [6.919, 5.34, 3.783], [8.503, 9.347, 9.487], [1.194, 6.766, 6.017], [7.744, 0.143, 6.868], [4.448, 6.35, 1.197], [1.67, 10.12, 4.097], [5.703, 2.7, 7.151]], "O": [[8.61, 1.608, 2.396], [1.792, 9.008, 10.518], [5.967, 8.288, 5.126], [3.494, 2.927, 3.443], [9.928, 1.318, 10.247], [4.533, 10.174, 10.685], [1.302, 8.972, 2.349], [3.535, 9.409, 8.144], [4.471, 1.68, 8.579], [10.259, 6.675, 2.085], [10.3, 2.791, 7.198], [8.476, 4.635, 2.399], [10.417, 5.928, 4.665], [3.268, 0.398, 2.593], [7.226, 1.635, 8.162], [9.426, 0.8, 5.418], [9.036, 9.646, 2.941], [6.013, 10.254, 2.7], [2.611, 2.404, 0.358], [6.802, 9.42, 7.945], [5.582, 4.151, 8.924], [2.141, 6.34, 1.265], [1.317, 0.215, 6.147], [3.538, 9.583, 4.773], [0.68, 8.144, 7.687], [0.879, 1.24, 3.73], [1.687, 1.58, 8.417], [4.55, 4.44, 6.425], [4.257, 8.129, 2.17], [7.486, 3.075, 5.91], [2.578, 6.198, 4.596], [0.539, 8.576, 5.023], [0.965, 3.832, 1.986], [6.035, 6.734, 8.256], [6.873, 0.346, 4.905], [3.948, 4.456, 0.619], [7.73, 5.864, 5.611], [0.161, 5.42, 7.268], [9.782, 8.792, 0.348], [8.671, 4.668, 8.322], [4.879, 5.633, 3.635], [7.981, 0.105, 0.053], [9.877, 3.306, 4.445], [3.932, 7.071, 9.819], [2.85, 4.484, 9.019], [8.617, 8.876, 5.554], [4.415, 1.423, 5.926], [2.942, 6.752, 7.316], [5.802, 1.804, 0.905], [6.602, 3.126, 3.39], [0.87, 6.548, 9.898], [8.922, 6.152, 10.495], [1.804, 3.435, 5.763], [7.81, 3.422, 10.554], [0.51, 3.71, 9.946], [7.689, 7.384, 3.165], [6.455, 5.865, 0.874], [8.884, 7.669, 8.149], [6.811, 8.62, 10.776], [9.427, 10.57, 8.069], [0.906, 0.676, 1.168]], "Sn": [[2.083, 2.051, 2.331], [0.666, 7.733, 0.858], [8.113, 1.991, 4.347], [2.285, 7.981, 8.852], [3.47, 4.392, 4.73], [6.212, 10.615, 0.759], [1.985, 4.695, 0.118], [7.391, 2.984, 1.54], [7.293, 9.314, 3.975], [0.98, 1.662, 10.23], [4.333, 5.589, 8.172], [0.315, 1.936, 5.533], [10.012, 6.211, 8.845], [10.369, 4.78, 3.004]]}}, "run_times": ["r²SCAN response to a field in our DFT code, 4 runs (97 to 102 atoms): 27 to 32 s each on one H100."]}